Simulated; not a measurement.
{"formula": "Fr2NpI6", "space_group": "Fm-3m", "property": "altermagnetism and spin splitting", "method": {"name": "r²SCAN+U (U = 1 eV on Np)", "program": "dft", "known_error": "Its classing of a given order agreed with a second analysis for all 137 antiferromagnets in our tests, so it is as sure as the calculated order and structure."}, "notes": ["The values leave out spin–orbit coupling.", "The remaining notes are on the crystal's structure and ground state.", "Nearly all the compounds of Fr from which the hull is built are copies of like elements' compounds, so a missing competing phase is likelier than usual.", "The moments on neptunium are the spins alone, without the orbital moment, which opposes the spin and is usually as large or larger. The real moments on neptunium, and their order, may be quite different, or they may vanish.", "With spin–orbit coupling a gap in r²SCAN+U is usually too narrow, so it needn't be nearer the real one than the gap without.", "r²SCAN+U can choose the wrong magnetic order, or give one to a crystal that really has none."], "caution": "The crystal's structure or ground state is in some doubt; see the notes after the results.", "structure": {"cell": {"a": 12.104}, "sites": [["Fr", "8c", 0.25, 0.25, 0.25], ["Np", "4a", 0, 0, 0], ["I", "24e", 0.2482, 0, 0]], "relaxed_in": "r²SCAN+U (U = 1 eV on Np)", "starting_structure": "a guess, made by putting other elements into another crystal's structure, with its cell estimated from like compounds, by learned potentials and a fit to DFT's volumes"}, "values": {"is_altermagnet": false, "largest_spin_moment_within_a_sphere_μB": 3.17}, "ground_state": {"method": "r²SCAN+U", "program": "dft", "energy_above_hull_meV_per_atom": 0, "magnetic_order": "antiferromagnetic"}, "notes_on_the_results": {"notes": ["In the calculated order, spins are opposed in 2/3 of the Np–Np pairs at 8.56 Å and in none at 12.10 Å. The real crystal's pattern can be another.", "It isn't an altermagnet, since a translation takes one spin's atoms to the other's, which makes the two spins' bands the same at every k-point. None of the orders that were searched is one.", "The remaining notes are on the crystal's structure and ground state.", "The ground state's band edges weren't searched for again with spin–orbit coupling, so its gap with that may be too wide."]}}